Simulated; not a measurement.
{"formula": "SrAg4Zn2", "space_group": "I4/mmm", "property": "plasma frequency and Fermi velocity", "method": {"name": "r²SCAN", "program": "The DFT code and BoltzTraP2 26.3.1", "known_error": "In our tests on 28 metals, its plasma frequencies missed the measured ones by 13% in the median and were mostly too high, most of all in the magnets Fe and FeSn, at 1.7 and 2.6 times the measured."}, "notes": ["BoltzTraP2 interpolated the bands from 6736 irreducible k-points. The sums over the Fermi surface are at 300 K, without spin–orbit coupling. The plasma frequency is Drude's, unscreened. All electrons are taken to have one mean free path λ, which isn't calculated. Correlations that make electrons heavier are left out."], "structure": {"cell": {"a": 7.099, "c": 5.345}, "sites": [["Sr", "2a", 0, 0, 0], ["Ag", "8h", 0.3048, 0.3048, 0], ["Zn", "4d", 0, 0.5, 0.25]], "relaxed_in": "r²SCAN", "starting_structure": "a calculated one from the Alexandria database"}, "values": {"plasma_frequency_eV": 5.44, "rms_fermi_velocity_1e5_m_per_s": 7.94, "resistivity_times_mean_free_path_1e-16_ohm_m2": 14.5, "lowest_plasma_frequency_eV": 5.33, "highest_plasma_frequency_eV": 5.66, "resistivity_times_mean_free_path_along_best_axis_1e-16_ohm_m2": 13.8, "resistivity_times_mean_free_path_along_worst_axis_1e-16_ohm_m2": 15.0}, "ground_state": {"method": "r²SCAN", "program": "dft", "energy_above_hull_meV_per_atom": 48, "magnetic_order": "none"}, "notes_on_the_results": {"notes": ["The plasma frequency is 5.33 eV in the ab plane and 5.66 along c, with a root mean square of 5.44. On their own k-mesh, these sums have 0.35 states per eV and atom at the Fermi level.", "The resistivity times λ is 15.0 × 10⁻¹⁶ Ω m² in the ab plane and 13.8 along c, with a harmonic mean of 14.5.", "The remaining notes are on the crystal's structure and ground state.", "The crystal's relaxation began in space group Immm with 7 atoms in the primitive cell, and ended within 0.03 Å of the higher symmetry of space group I4/mmm."]}, "run_times": {"this_property": ["r²SCAN single point with band energies, 2 runs (7 atoms, 320 k-points): 16 s (bands at 75 k-points) and 21 s (bands at 150 k-points) on 4 vCPUs (AMD EPYC).", "r²SCAN single point with band energies, 14 runs (7 atoms, 320 k-points): from 12 s (bands at 320 k-points) to 21 s (bands at 1,347 k-points) on 16 vCPUs (AMD EPYC), summing to 3.8 min.", "BoltzTraP2, band interpolation and Boltzmann transport, 5 runs (7 atoms, 5 bands): from 8 s (75 irreducible k-points) to 47 s (2,415 irreducible k-points) on 4 vCPUs (AMD EPYC), summing to 90 s.", "BoltzTraP2, band interpolation and Boltzmann transport (7 atoms, 5 bands, 6,736 irreducible k-points): 5.0 min on 32 vCPUs (AMD EPYC).", "Together these used 3.8 vCPU-hours."]}}